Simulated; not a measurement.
{"formula": "RbLi2SbS4", "space_group": "I-42m", "property": "spin–orbit splittings at the band edges", "method": {"name": "r²SCAN with spin–orbit coupling", "program": "dft", "known_error": "In our tests on 11 semiconductors with no atom heavier than tellurium, r²SCAN's split-off energies were typically 5% under the measured ones (in Carrier and Wei, arXiv:cond-mat/0403409), while its gaps are usually too narrow, and its spin splittings have had only one test against measurement (Sakano et al., arXiv:1205.3005)."}, "notes": ["The bands, and so the gap, were made self-consistent with spin–orbit coupling, with no atom moved.", "Coordinates of k are in the reciprocal axes of the conventional cell.", "The remaining notes are on the crystal's structure and ground state.", "The gap in r²SCAN+rVV10 is typically 20 to 30% too narrow, by our tests."], "values": {"r²SCAN_gap_without_the_coupling_eV": 2.57, "r²SCAN_gap_with_the_coupling_eV": 2.56, "valence_top_at": "near k = (0.04, 0.04, 1)", "conduction_bottom_at": "zone-boundary point k = (0, 0, 1)", "valence_spin_splitting_meV": 18, "conduction_spin_splitting_meV": 0, "conduction_spin_splitting_coefficient_α_eV_Å": "under 0.05"}, "structure": {"cell": {"a": 6.791, "c": 8.517}, "sites": [["Rb", "2a", 0, 0, 0], ["Li", "4d", 0, 0.5, 0.25], ["Sb", "2b", 0, 0, 0.5], ["S", "8i", 0.1981, 0.1981, 0.3395]], "relaxed_in": "r²SCAN+rVV10", "starting_structure": "a calculated one from the Alexandria database"}, "ground_state": {"method": "r²SCAN+rVV10", "program": "dft", "energy_above_hull_meV_per_atom": 4, "magnetic_order": "none"}, "notes_on_the_results": {"notes": ["Without the coupling, neither edge is a threefold level that lies clear of the other bands, so no split-off energy is given.", "Spins at the valence edge: the band's two branches lie 18 meV apart. The edge lies 0.055 Å⁻¹ from the zone-boundary point k = (0, 0, 1), where time reversal makes them meet, and 11 meV higher than the band there. The mean of the two branches is higher at the edge too, and without the coupling the edge already lies 0.06 Å⁻¹ from that point. So it has been moved by something besides the splitting, and no linear coefficient describes it. Close to that point the band's branches part by 2αk, with α of 0.24 eV Å across [0 0 1] and next to nothing along it, which doesn't count as the edge's.", "Spins at the conduction edge: the band's two branches lie within 1 meV of each other. Near the zone-boundary point k = (0, 0, 1) they have no splitting that is linear in k, or one with a coefficient under 0.05 eV Å."]}, "run_times": {"this_property": ["r²SCAN single point, 2 runs (8 atoms): 6 s (75 k-points) and 11 s (192 k-points) on 4 vCPUs (Intel Xeon).", "r²SCAN single point with band energies, 4 runs (8 atoms, 75 k-points): from 7 s (bands at 15 k-points) to 14 s (bands at 59 k-points) on 4 vCPUs (Intel Xeon), summing to 40 s.", "r²SCAN+SOC single point with band energies (8 atoms, 75 k-points, with a search for the band edges over many further k-points): 32 s on 16 vCPUs (Intel Xeon).", "Together these used 12 vCPU-minutes."]}}